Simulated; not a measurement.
{"material": "TiAl", "structure_type": "L10", "space_group": "P4/mmm (123)", "method": "Plane-wave PAW DFT, on a perfect, fully ordered crystal. r²SCAN, PBEsol and RPBE each relaxed it at 0 K within its space group, and searched its primitive cell for a lower electronic or magnetic state. Each keeps its own lattice. The main method is r²SCAN, whose lattice and moments any further method takes, with no such search. Spin–orbit coupling is left out unless it's named. Each film or square line is a flawless single crystal at 295 K, with the bulk's bands, and with walls that are assumed to scatter every electron diffusely. Grain boundaries, liners, surface states and confinement are left out, so the narrowest widths only show that model's limit. It's solved in the relaxation-time approximation, in which each state takes the transport time of the nearest patch of the Fermi surface in the bulk's full Boltzmann solution for scattering by phonons. A mean is over 192 evenly spread orientations, as for long grains in series.", "lab_check": "This model passed its lab check on elemental metals' films. With diffuse faces the main method differed from 16 measured rises in resistivity of thin single-crystal films, of 6 elemental metals and nearly all from one laboratory, by 39% on average (12 too low), where our limit for passing is 50%, and gave about half of the one magnet's. It differed from 12 less certain values by a factor of 1.5 on average. An earlier study of this model missed a stricter limit on more films. Lines are unchecked. No compound has a firm check.", "conventional_cell_by_method": {"r²SCAN": {"a_A": 2.8119, "c_A": 4.0631}, "PBEsol": {"a_A": 2.7951, "c_A": 4.0379}, "RPBE": {"a_A": 2.8462, "c_A": 4.1058}}, "primitive_cell_in_r²SCAN": {"vectors_A": [[2.8119, 0.0, 0.0], [0.0, 2.8119, 0.0], [0.0, 0.0, 4.0631]], "fractional_sites": [["Ti", 0.5, 0.5, 0.5], ["Al", 0.0, 0.0, 0.0]]}, "largest_difference_from_a_fuller_solution_on_the_Cartesian_axes_at_5_to_20_nm_percent": {"r²SCAN": 6.1, "PBEsol": 7.0, "RPBE": 6.5}, "widths_nm": [2, 3, 4, 5, 7, 10, 15, 20, 30, 50], "mean_resistivity_uohm_cm": {"r²SCAN": {"bulk": 17.4, "film": [40.1, 33.1, 29.4, 27.1, 24.3, 22.2, 20.5, 19.7, 18.9, 18.3], "line": [64.8, 49.2, 41.3, 36.5, 31.0, 26.8, 23.5, 21.9, 20.4, 19.1]}, "PBEsol": {"bulk": 19.8, "film": [42.1, 35.2, 31.5, 29.2, 26.5, 24.4, 22.8, 22.0, 21.2, 20.6], "line": [65.6, 50.6, 43.0, 38.3, 32.9, 28.9, 25.7, 24.2, 22.6, 21.5]}, "RPBE": {"bulk": 20.4, "film": [43.5, 36.3, 32.5, 30.1, 27.3, 25.2, 23.5, 22.7, 21.9, 21.3], "line": [68.0, 52.4, 44.4, 39.6, 34.0, 29.8, 26.5, 24.9, 23.3, 22.1]}}, "least_and_most_of_the_orientations_tried_in_r²SCAN_uohm_cm": {"film": {"5 nm": [19.5, 35.2], "10 nm": [16.7, 29.2], "20 nm": [15.4, 26.5]}, "line": {"5 nm": [27.0, 45.3], "10 nm": [20.5, 34.1], "20 nm": [17.2, 28.9]}}, "by_top_face_in_r²SCAN_uohm_cm": {"(001), with the current along [100]": {"film": {"5 nm": 19.5, "10 nm": 16.7, "20 nm": 15.4}, "line": {"5 nm": 27.0, "10 nm": 20.6, "20 nm": 17.2}}, "(001), with the current at right angles to [100]": {"film": {"5 nm": 19.5, "10 nm": 16.7, "20 nm": 15.4}, "line": {"5 nm": 27.0, "10 nm": 20.6, "20 nm": 17.3}}, "(100), with the current along [010]": {"film": {"5 nm": 21.9, "10 nm": 18.1, "20 nm": 16.1}, "line": {"5 nm": 27.0, "10 nm": 20.5, "20 nm": 17.2}}, "(100), with the current at right angles to [010]": {"film": {"5 nm": 34.3, "10 nm": 29.2, "20 nm": 26.5}, "line": {"5 nm": 43.8, "10 nm": 34.0, "20 nm": 28.9}}, "(110), with the current along [1-10]": {"film": {"5 nm": 22.9, "10 nm": 18.6, "20 nm": 16.3}, "line": {"5 nm": 28.7, "10 nm": 21.2, "20 nm": 17.5}}, "(110), with the current at right angles to [1-10]": {"film": {"5 nm": 34.2, "10 nm": 29.1, "20 nm": 26.5}, "line": {"5 nm": 43.9, "10 nm": 34.0, "20 nm": 28.9}}, "(101), with the current along [010]": {"film": {"5 nm": 21.4, "10 nm": 17.8, "20 nm": 15.9}, "line": {"5 nm": 27.1, "10 nm": 20.6, "20 nm": 17.3}}, "(101), with the current at right angles to [010]": {"film": {"5 nm": 33.9, "10 nm": 27.3, "20 nm": 23.9}, "line": {"5 nm": 44.0, "10 nm": 32.2, "20 nm": 26.2}}, "(111), with the current along [1-10]": {"film": {"5 nm": 22.6, "10 nm": 18.4, "20 nm": 16.2}, "line": {"5 nm": 28.9, "10 nm": 21.4, "20 nm": 17.6}}, "(111), with the current at right angles to [1-10]": {"film": {"5 nm": 35.2, "10 nm": 28.6, "20 nm": 25.1}, "line": {"5 nm": 45.1, "10 nm": 33.5, "20 nm": 27.5}}}, "mean_resistivity_of_a_10_nm_line": {"range_across_methods_as_percent_of_their_mean": 10.0, "over_copper's_in_the_same_functional": {"r²SCAN": 3.3, "PBEsol": 3.6, "RPBE": 3.43}}, "mean_resistivity_of_a_5_nm_line": {"range_across_methods_as_percent_of_their_mean": 7.9, "over_copper's_in_the_same_functional": {"r²SCAN": 2.52, "PBEsol": 2.67, "RPBE": 2.56}}, "run_times": ["r²SCAN relaxation of the crystal, with a search for lower electronic states, in the DFT code (2 atoms): 42 s on 16 vCPUs (AMD EPYC).", "PBEsol relaxation of the crystal, with a search for lower electronic states, in the DFT code (2 atoms): 16 s on 32 vCPUs (AMD EPYC).", "RPBE relaxation of the crystal, with a search for lower electronic states, in the DFT code (2 atoms): 16 s on 32 vCPUs (AMD EPYC).", "r²SCAN phonons and phonon-limited resistivity, in the DFT code (2 atoms): 156 s on 32 vCPUs (AMD EPYC).", "PBEsol phonons and phonon-limited resistivity, in the DFT code (2 atoms): 93 s on 32 vCPUs (AMD EPYC).", "RPBE phonons and phonon-limited resistivity, in the DFT code (2 atoms): 98 s on 32 vCPUs (AMD EPYC)."]}